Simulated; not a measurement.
{"series": "Pt on Sr's site in different crystals", "what_changes": "the host, in order of its band gap", "about": "These values are gathered from the members' own records, and the series may have further members that aren't given here. A pair of members is compared in the methods that have both. The methods disagree on it if two put it in opposite orders, each by more than any stated margin, and it's otherwise too close to tell if one is within that margin. Signs are counted likewise. A percentage is null where the mean size is within the margin. Agreement between methods doesn't show that they're right.", "quantities": [{"quantity": "the donor level, at which it stops being positive, in eV below the conduction-band bottom", "methods_and_checks": ["Each member is one guest atom in a supercell at one k-point, corrected for the cell's size, and usually by a larger cell in r²SCAN, which in narrow gaps has four. With VASP its structures were searched for in PBEsol and relaxed in r²SCAN, with rVV10 where that is named. The hybrids HSE06 and DD-RSH-CAM, in our DFT code, start mainly from those and from each other's, and r²SCAN's levels are set against HSE06's band edges, so the three aren't independent. Spin–orbit coupling is left out. Where an element has several sites, members may be on different ones. A value that isn't settled is left out, and the members' own records have further doubts. On 104 measured levels r²SCAN was 14% of the gap off on average, which passed our mark. It missed on 3d metals on a site and in Ge. On 105 measured levels HSE06 was 13% of the gap off on average, which passed our mark. It missed on 3d metals on a site, on interstitials and in Ge. On 98 measured levels DD-RSH-CAM was 16% of the gap off on average, which passed our mark. It missed on 3d metals on a site, on interstitials, in Ge, on single acceptors, on interstitial hydrogen and on 3d metals. The tests of the method as it's run here weren't blind: the calculation, and our rules for which values count, were refined after results on those cases had been seen, though nothing was fitted to them. In earlier blind tests against measurement, all three passed our mark on hydrogen and missed it on single donors, and r²SCAN passed it on 3d metals and missed it on single acceptors. A level in the gap is never negative, so the tally of signs says nothing here."], "members": [{"member": "SrTiO3 (Pm-3m)", "note": "It is (+2/0) in HSE06 and DD-RSH-CAM. The host is probably unstable at 0 K. It has no larger supercell.", "r²SCAN": 1.74, "HSE06": 1.94, "DD-RSH-CAM": 2.52}, {"member": "SrBi2Ta2O9 (Cmc2_1)", "note": "It is (+2/0) in each method.", "r²SCAN": 2.17, "HSE06": 2.42, "DD-RSH-CAM": 2.97}], "agreement": {"margin": 0.05, "all methods": {"on_each_member's_sign": {"agree": 2, "disagree": 0}, "on_each_pair's_order": {"agree": 1, "disagree": 0}}, "HSE06 against r²SCAN": {"on_each_member's_sign": {"agree": 2, "disagree": 0}, "on_each_pair's_order": {"agree": 1, "disagree": 0}, "mean_difference": 0.225, "mean_absolute_difference_as_percent_of_the_mean_size": 11.5, "mean_absolute_difference_in_changes_between_members_as_percent_of_their_mean_size": 11.6}, "DD-RSH-CAM against r²SCAN": {"on_each_member's_sign": {"agree": 2, "disagree": 0}, "on_each_pair's_order": {"agree": 1, "disagree": 0}, "mean_difference": 0.79, "mean_absolute_difference_as_percent_of_the_mean_size": 40.4, "mean_absolute_difference_in_changes_between_members_as_percent_of_their_mean_size": 4.7}}}, {"quantity": "formation energy from the elements at 0 K, with the Fermi level in mid-gap, in eV", "methods_and_checks": ["The guest comes from its element at 0 K, and any atom that it replaces returns to its own, so no compound limits their chemical potentials. The Fermi level is in the middle of HSE06's gap, and each method has its own lowest charge there. The elements have r²SCAN's structures and magnetic orders in each method, but for weak moments and moves worth under 0.05 eV, and any change that r²SCAN found in a larger supercell is added in each. Unless it's noted otherwise, the r²SCAN and rev-vdW-DF2 values are VASP's, shifted by our DFT code's difference from it on single points in r²SCAN. The HSE06 value comes from the same code and supercells as its levels, with no dispersion forces. The rev-vdW-DF2 value comes from single points in VASP on r²SCAN's structures and spins, at each charge within 0.5 eV of the lowest in r²SCAN. HSE06's and rev-vdW-DF2's formation energies haven't been checked against measurements."], "members": [{"member": "SrTiO3 (Pm-3m)", "note": "The host is probably unstable at 0 K. It has no larger supercell.", "r²SCAN": 8.06, "rev-vdW-DF2": 8.01}, {"member": "SrBi2Ta2O9 (Cmc2_1)", "note": "HSE06's value rests on elemental Pt, and a hybrid is poorly suited to a metal with partly filled d bands.", "r²SCAN": 8.33, "HSE06": 7.7, "rev-vdW-DF2": 8.35}], "agreement": {"margin": 0.1, "all methods": {"on_each_member's_sign": {"agree": 2, "disagree": 0}, "on_each_pair's_order": {"agree": 1, "disagree": 0}}, "rev-vdW-DF2 against r²SCAN": {"on_each_member's_sign": {"agree": 2, "disagree": 0}, "on_each_pair's_order": {"agree": 1, "disagree": 0}, "mean_difference": -0.015, "mean_absolute_difference_as_percent_of_the_mean_size": 0.4, "mean_absolute_difference_in_changes_between_members_as_percent_of_their_mean_size": 25.9}}}]}